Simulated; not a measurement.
{"formula": "CaLa3Rh8", "space_group": "R3m", "property": "Bader charges", "method": {"name": "r²SCAN, with Bader's analysis of the density", "program": "our DFT code", "known_error": "In our tests on over 100 crystals, our DFT code's and VASP's mean charges of an element differed by 0.01 e in the median, and by about 0.3 e at most, in perchlorates, where our DFT code's match a calculation with all the electrons."}, "notes": ["A Bader charge is not an oxidation state: in a salt it's usually smaller, and in an alloy it also counts how the atoms share the space.", "Our own script averages the atoms' charges, and gives any maximum of the density on a bond between two like atoms of a non-metal or metalloid to those atoms.", "Electrons between the atoms, as in an electride, count as an atom's unless the density has a maximum there."], "structure": {"cell": {"a": 5.388, "c": 26.419}, "sites": [["Ca", "3a", 0, 0, 0], ["La", "3a", 0, 0, 0.1236], ["La", "3a", 0, 0, 0.5016], ["La", "3a", 0, 0, 0.6279], ["Rh", "3a", 0, 0, 0.3133], ["Rh", "3a", 0, 0, 0.8132], ["Rh", "9b", 0.1662, 0.8338, 0.3961], ["Rh", "9b", 0.1668, 0.8332, 0.897]], "relaxed_in": "r²SCAN", "starting_structure": "a calculated one from the Alexandria database"}, "values": {"mean_charges_e": {"Ca": 1.33, "La": 1.38, "Rh": -0.68}, "mean_basin_volumes_Å3": {"Ca": 12.5, "La": 19.6, "Rh": 18.8}}, "ground_state": {"method": "r²SCAN", "program": "our DFT code", "energy_above_hull_meV_per_atom": 0, "magnetic_order": "none"}, "run_times": {"this_property": ["Our DFT code, r²SCAN single point with Bader charges (12 atoms, 500 k-points): 69 s on 4 vCPUs (AMD EPYC)."]}}